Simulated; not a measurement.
{"formula": "LiY2TaO6", "space_group": "R3", "property": "refractive index and optical absorption", "method": {"name": "r²SCAN by independent particles, moved to HSE06's gap, without excitons, local fields, phonons or spin–orbit coupling", "program": "dft", "known_error": "In our tests on 54 crystals with direct gaps over 1.2 eV, it missed the refractive index measured below the gap by 3% on average, while Abbe numbers were about a quarter too high, and absorption near the edge was often only half the measured."}, "notes": ["The onsets share the error of HSE06's gap. In our tests on 35 oxides of early transition metals to which it gave over 4 eV, HSE06's gap was always wider than the measured one, mostly an edge of absorption, by 1.0 eV on average.", "Coordinates of k are in the reciprocal axes of the conventional cell.", "The remaining notes are on the crystal's structure and ground state.", "In a wide-gap oxide of Ti, V, Nb, Ta, Mo or W, the gap in r²SCAN is typically 0 to 15% below the measured edge of absorption, by our tests."], "caution": "Some of these results are doubtful; see the notes after them.", "values": {"refractive_index_at_long_wavelengths": 1.93, "electronic_permittivity": 3.72, "refractive_index_at_589_nm": 1.96, "refractive_index_at_589_nm_by_polarisation": {"across c": 1.98, "along c": 1.93}, "birefringence_at_long_wavelengths": 0.043, "birefringence_at_589_nm": 0.046, "abbe_number": 42, "onset_of_direct_absorption_at_1_per_μm_eV": 6.22, "onset_above_band_gap_eV": 0.05, "onset_of_direct_absorption_at_10_per_μm_eV": 6.31, "direct_absorption_at_589_nm_per_μm": 0, "efficiency_of_an_ideal_solar_cell_0.5_μm_thick_by_direct_absorption_percent": 0.0}, "structure": {"cell": {"a": 5.524, "c": 14.63}, "sites": [["Li", "3a", 0, 0, 0], ["Y", "3a", 0, 0, 0.2384], ["Y", "3a", 0, 0, 0.7388], ["Ta", "3a", 0, 0, 0.5287], ["O", "9b", 0.0202, 0.7296, 0.622], ["O", "9b", 0.0474, 0.3405, 0.1325]], "relaxed_in": "r²SCAN", "starting_structure": "a calculated one from the Alexandria database"}, "ground_state": {"method": "r²SCAN", "program": "dft", "energy_above_hull_meV_per_atom": 66, "magnetic_order": "none"}, "notes_on_the_results": {"notes": ["Every transition is moved up by 1.14 eV, which makes the least direct gap 6.22 eV, as in HSE06. The band gap in HSE06 is 6.17 eV, and without phonons nothing is absorbed between the two.", "The transition across r²SCAN's least direct gap, at a point near k = (0.42, −0.11, 0.11), is weak: its Kane energy 2|p|²/m is 0.16 eV, as a mean over polarisations (0.04 across c and 0.41 along c). The first transition at that point whose mean Kane energy is 1 eV or more lies 0.89 eV higher. But absorption is strong just above that gap, so the transition across the least direct gap doesn't describe the edge.", "Up to 13 eV, the mean ε₂, smoothed by 0.1 eV, has peaks of 5.1 at 7.3 eV, 4.7 at 8.7 eV, 4.6 at 10.3 eV and 5.2 at 11.8 eV.", "Spin–orbit coupling, which is left out, narrows the least direct gap by 0.09 eV, and may move the onsets by as much."]}, "run_times": {"this_property": ["HSE06 single point with band energies (10 atoms, 50 k-points, bands at 5 k-points): 18 s on 16 vCPUs (Intel Xeon).", "r²SCAN single point with independent-particle optics (10 atoms, 5×5×5 k-mesh, 81 bands, k·p interpolation between the k-points): 24 s on 4 vCPUs (Intel Xeon).", "r²SCAN single point with independent-particle optics (10 atoms, 5×5×5 k-mesh, 1 k-point for the optics, 34 empty bands): 16 s on 4 vCPUs (Intel Xeon).", "Together these used 7.5 vCPU-minutes."]}}